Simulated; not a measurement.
{"step": "CH3CO* → CH3* + CO*", "face": "Mo(110)", "about": "Part of a network of reactions for the thermal atomic layer deposition of Mo on itself. The slab was cut from the crystal at rev-vdW-DF2's lattice (a = 3.149 Å), and is 6.7 Å thick, with its lowest 50% of atoms held. In rev-vdW-DF2's tests of this slab with Cl, CO and an adatom, a finer k-mesh than the energies' moved an energy of adsorption by up to 0.03 eV (1.5%), a wider cell (where the site was the same) by 0.02 eV (0.8%), and more held layers by 0.02 eV (0.9%), where the percentages are of those energies' mean size. ", "method": "Plane-wave PAW DFT in our DFT code. rev-vdW-DF2 made the structures and vibrations, from starts that learned potentials proposed, and r²SCAN+rVV10, optB88-vdW and RPBE are single points on those structures. optB88-vdW is close kin to rev-vdW-DF2, so their agreement shows little, and RPBE has no dispersion, so it binds large fragments too weakly. A star marks what is adsorbed. Each fragment is alone in its cell on a clean face, where a film that grows is crowded and rough. Energies are electronic, with no zero-point energy unless they say so. The slab is Mo64, with its lowest 32 atoms held, in a cell of 1.12 nm² by 22.5 Å, with a dipole correction. Its k-mesh is 2×2 shifted for structures and 3×3 for energies, which are extrapolated from a Gaussian smearing of 0.2 eV. Each energy had a search for lower electronic states. rev-vdW-DF2's also tested for a magnet, and the other methods have spin only where it found one. Wavenumbers are with the slab held still, so by the reduced mass the stretch of a bond to one of its atoms is too low, by up to about half where that atom is much the lighter. Reactants and products are each at their lowest found, and apart, from runs that aren't among those timed here. Atoms count as bonded within 1.22 times the sum of their covalent radii plus 0.1 Å, and hollows of different stacking aren't told apart.", "search": "The learned potential PET-MAD began 18 scans and 40 guesses with the bonds half made, and refined the lowest, which it also tried at 24 other places. Another learned potential climbed from 32 copies of the lowest tops. DFT tried 3 of the lowest paths, and a lower one may exist. Moves between sites and conformers are taken to be faster than the step. One calculator jumped between all these structures, which is the likely cause of any warning on its trajectory's energy.", "known_errors": ["Against 15 barriers of small molecules on Ru, Rh, Ir and NiAl, derived from measurements (three are those of functionals that match molecular beams, one of them RPBE), the mean absolute error was 0.41 eV (46% of the mean size) in rev-vdW-DF2, 0.50 (55%) in r²SCAN+rVV10, 0.35 (39%) in optB88-vdW and 0.16 (18%) in RPBE. On average rev-vdW-DF2 put the 7 from the gas 0.56 eV (77%) too low, the 5 splittings on the surface 0.29 eV (31%) too low and the 3 recombinations 0.28 eV (22%) too high. In rev-vdW-DF2, 29 differences between them of over 0.2 eV (0.87 on average) were 58% off, and 86% had the right sign. So rev-vdW-DF2 missed our pass mark (0.2 eV and 25%, with differences under 50% off and 85% right in sign). RPBE met it. Trends between faces are barely tested. No measured case had a halogen, a precursor or a large ligand, or was on Mo or a silicide.", "A random 162 steps were searched again on PET-MAD alone, about three times as hard and from another seed. In rev-vdW-DF2 its top was over 0.1 eV lower (about 14% of a typical barrier) in 24, and that much higher in 11. Only 10 of the lower ones were converged saddles that lead to the products, and those were at most 0.5 eV lower.", "As a test of the program alone, VASP made r²SCAN+rVV10 single points on the same structures for 1099 steps of smaller fragments without spin. Its barriers differed from our DFT code's by a mean 0.004 eV (0.6% of their mean size), and by at most 0.03."], "outcome": "The top is a saddle that was converged on DFT's forces, with a negative curvature along its mode. DFT relaxations from its two sides gave the structures before and after it. Those could stop at 0.05 eV/Å, so either may be a shelf and no true minimum.", "top_above_the_reactants_eV": {"rev-vdW-DF2": 1.37, "r²SCAN+rVV10": 1.42, "optB88-vdW": 1.39, "RPBE": 1.39, "range": "0.05 eV, 4% of their mean size (0.05 eV without RPBE)"}, "reaction_energy_eV": {"rev-vdW-DF2": 0.0, "r²SCAN+rVV10": -0.08, "optB88-vdW": 0.05, "RPBE": -0.04, "range": "0.13 eV, of values near zero (0.13 eV without RPBE)", "signs": "differ"}, "rates": {"about": "By transition-state theory, at kT/h over the highest in free energy of the top and the two sides, with no tunnelling, diffusion or count of equivalent paths. Where two fragments meet, a constant is per site, and is to be multiplied by both coverages. The adsorbate's atoms vibrate harmonically on a rigid slab, with imaginary modes and those under 50 cm⁻¹ raised to that, which understates the entropy of what is loosely bound.", "°C": [200, 300, 400], "forward": {"rev-vdW-DF2_zero_point_change_to_the_top_eV": -0.1, "rev-vdW-DF2_prefactor_over_the_top_at_300_°C_per_s": "1.3e+13", "log10_rate_constant_per_s": {"rev-vdW-DF2": [-0.6, 1.9, 3.6], "r²SCAN+rVV10": [-1.1, 1.5, 3.3], "optB88-vdW": [-0.7, 1.8, 3.5], "RPBE": [-0.7, 1.8, 3.5], "range": [0.5, 0.4, 0.3], "range_without_RPBE": [0.5, 0.4, 0.3]}}, "backward": {"rev-vdW-DF2_zero_point_change_to_the_top_eV": 0.02, "rev-vdW-DF2_prefactor_over_the_top_at_300_°C_per_s": "5.6e+12", "log10_rate_constant_per_s": {"rev-vdW-DF2": [-2.1, 0.5, 2.3], "r²SCAN+rVV10": [-3.5, -0.6, 1.4], "optB88-vdW": [-1.8, 0.8, 2.6], "RPBE": [-2.7, 0.1, 2.0], "range": [1.7, 1.4, 1.2], "range_without_RPBE": [1.7, 1.4, 1.2]}}}, "in_rev-vdW-DF2": {"apart": {"CH3CO*": "C to 3 Mo; O to 2 Mo", "CH3*": "C to 3 Mo", "CO*": "C to 2 Mo; O to 1 Mo"}, "along_the_path": {"before": {"eV_against_the_top_on_the_structures_mesh": -1.4, "parting_C1–C5_Å": 1.51, "bonded": "C to 3 Mo; O to 2 Mo"}, "top": {"eV_against_the_top_on_the_structures_mesh": 0.0, "parting_C1–C5_Å": 2.18, "bonded": "C to 1 Mo; C to 4 Mo; O to 2 Mo"}, "after": {"eV_against_the_top_on_the_structures_mesh": -1.43, "parting_C1–C5_Å": 3.91, "bonded": "C to 3 Mo (×2); O to 2 Mo"}}, "at_the_top": {"bonds_to_the_slab_Å": {"C1–Mo(s)": [2.33], "C5–Mo(s)": [2.04, 2.22, 2.27, 2.63], "O6–Mo(s)": [2.18, 2.31]}, "own_bonds_Å": {"C1–H2": 1.11, "C1–H3": 1.09, "C1–H4": 1.09, "C5–O6": 1.32}, "bader_charge_e": -1.27, "bader_charges_e": {"C1": -0.27, "H2": 0.02, "H3": 0.03, "H4": 0.03, "C5": 0.01, "O6": -1.09}, "work_function_eV": {"clean": 4.84, "with_it": 4.73}, "d_band_centre_of_the_bonded_atoms_when_clean_eV": -0.21, "largest_move_of_a_slab_atom_Å": 0.22, "wavenumbers_cm-1": "445i 104 143 161 249 295 324 366 443 631 706 1098 1162 1333 1389 2861 3022 3087", "structure_Å": "C1 0.00 0.00 2.52; H2 0.89 -0.67 2.52; H3 0.26 0.98 2.94; H4 -0.80 -0.49 3.09; C5 -1.55 0.80 1.22; O6 -1.81 1.97 1.77; Mo(s) 0.20 -0.25 0.21; Mo(s) -0.57 2.39 0.02; Mo(s) -3.39 2.32 0.11; Mo(s) -2.61 -0.41 -0.04"}}, "run_times": ["a search for a fragment's poses with the learned potential PET-MAD (70 atoms): 268 s on 16 vCPUs (AMD EPYC).", "a search for a step's saddles with the learned potential PET-MAD (70 atoms): 565 s on 16 vCPUs (AMD EPYC).", "rev-vdW-DF2 search for a saddle and its ends in our DFT code, with the learned potential PET-MAD choosing the steps (70 atoms): 806 s on 16 vCPUs (AMD EPYC).", "rev-vdW-DF2 relaxation of a slab in our DFT code (64 atoms): 29 s on 16 vCPUs (AMD EPYC).", "rev-vdW-DF2 single point on a slab in our DFT code, with a search for lower electronic states, 3 runs (64 to 70 atoms): 19 to 242 s each on 16 vCPUs (AMD EPYC).", "r²SCAN+rVV10 single point on a slab in our DFT code, with a search for lower electronic states, 2 runs (64 to 70 atoms): 122 to 123 s each on 16 vCPUs (AMD EPYC).", "optB88-vdW single point on a slab in our DFT code, with a search for lower electronic states, 2 runs (64 to 70 atoms): 37 to 41 s each on 16 vCPUs (AMD EPYC).", "RPBE single point on a slab in our DFT code, with a search for lower electronic states, 2 runs (64 to 70 atoms): 32 to 37 s each on 16 vCPUs (AMD EPYC).", "searches for saddles and their ends with a learned potential, and not DFT (70 atoms): 24 s on one shared H100.", "rev-vdW-DF2 force constants of an adsorbate by finite differences in our DFT code (70 atoms): 449 s on 16 vCPUs (AMD EPYC)."]}